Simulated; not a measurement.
{"formula": "Sc3ZnAl", "space_group": "Cmcm", "property": "a calculation that gave no result", "of": {"calculation": "magnetocrystalline anisotropy", "settings": {"functional": "r2SCAN", "self-consistent": false}}, "method": {"name": "magnetocrystalline anisotropy, for the crystal as relaxed in r²SCAN", "program": "dft"}, "notes": ["The remaining notes are on the crystal's structure and ground state.", "r²SCAN can give a metal moments that are too large, or that the real one lacks, and can choose the wrong order."], "structure": {"cell": {"a": 4.777, "b": 17.759, "c": 4.776}, "sites": [["Sc", "4c", 0, 0.0597, 0.25], ["Sc", "4c", 0, 0.2496, 0.25], ["Sc", "4c", 0, 0.4386, 0.25], ["Zn", "4c", 0, 0.6543, 0.25], ["Al", "4c", 0, 0.8452, 0.25]], "relaxed_in": "r²SCAN", "starting_structure": "a calculated one from the Alexandria database"}, "ground_state": {"method": "r²SCAN", "program": "dft", "energy_above_hull_meV_per_atom": 41, "magnetic_order": "ferromagnetic"}, "notes_on_the_results": {"notes": ["The anisotropy is not settled, since the spins' response to spin–orbit coupling could not be solved."]}, "run_times": {"this_calculation": ["r²SCAN single point with force-theorem magnetic anisotropy, stopped by an error (10 atoms, 256 k-points, spin-polarised): 43 s on 16 vCPUs (AMD EPYC)."]}}